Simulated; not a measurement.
{"formula": "Zr3PtAu2Al3", "space_group": "P-62m", "property": "Mössbauer parameters", "of": {"nucleus": "197Au"}, "method": {"name": "r²SCAN", "program": "dft", "known_error": "Those of linear gold(I) were 11 to 38% too small, and those of square-planar gold(III) up to 1.9 mm/s off, most of all where the measured one is near zero."}, "notes": ["Spin–orbit coupling is left out, which can move the gradients at and beside Pt and Au. In our tests it moved some heavy elements' by next to nothing, and Bi's in Bi₂Se₃ by over half.", "The line was fitted to shifts from −1.47 to +2.45 mm/s, so one outside that range may be further off."], "values": {"sites": {"Au": {"isomer_shift_mm_per_s": null, "quadrupole_splitting_mm_per_s": -1.55, "Vzz_1e21_V_per_m2": -14.6, "asymmetry": 0, "Vzz_axis": "along c"}}}, "structure": {"cell": {"a": 6.786, "c": 4.115}, "sites": [["Zr", "3f", 0.4112, 0, 0], ["Pt", "1a", 0, 0, 0], ["Au", "2d", "1/3", "2/3", 0.5], ["Al", "3g", 0.7565, 0, 0.5]], "relaxed_in": "r²SCAN", "starting_structure": "a calculated one from the Open Quantum Materials Database"}, "ground_state": {"method": "r²SCAN", "program": "dft", "energy_above_hull_meV_per_atom": 0, "magnetic_order": "none"}, "notes_on_the_results": {"notes": ["The parameters are for atoms at rest. Velocities are for the γ ray of 77.3 keV. The splitting has the sign of eQVzz, for the ground level's tabulated quadrupole moment Q of +547 mb (Stone, IAEA, INDC(NDS)-0833, 2021).", "At Au the isomer shift comes out as +5.81 mm/s.", "By Löwdin's projections in the DFT code, Au's d orbitals hold 9.45 electrons, and dxy + dx²−y² − (dxz + dyz)/2 − dz² is 0.00, with z along the axis of Vzz. These counts move charge from anions to cations, so they compare only between sites with like neighbours, and to about 0.03 electron. A positive imbalance makes Vzz more positive, but uneven p orbitals, which aren't counted, often outweigh it.", "The isomer shift is against a source in Pt, from the density at the nucleus by a straight line that is fitted to the measured shifts of 12 sites. It misses those by nearly a fifth of their range, so the shift isn't given as a value."]}, "run_times": {"this_property": ["r²SCAN single point with electric field gradients (9 atoms, 2,880 k-points): 2.3 min on 4 vCPUs (Intel Xeon).", "r²SCAN single point with electric field gradients on a coarser k-mesh as a check (9 atoms, 1,600 k-points): 41 s on 4 vCPUs (Intel Xeon).", "r²SCAN single point (9 atoms, 768 k-points): 34 s on 4 vCPUs (AMD EPYC).", "Together these used 14 vCPU-minutes."]}}